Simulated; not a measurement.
{"formula": "SrSn2GeBr8", "space_group": "P2/m", "property": "Bader charges", "method": {"name": "r²SCAN+rVV10, with Bader's analysis of the density", "program": "our DFT code", "known_error": "In our tests on over 100 crystals, our DFT code's and VASP's mean charges of an element differed by 0.01 e in the median, and by about 0.3 e at most, in perchlorates, where our DFT code's match a calculation with all the electrons."}, "notes": ["Sites are numbered by element in the order of the structure's list, and are given only where an element's atoms differ by 0.05 e or more.", "A Bader charge is not an oxidation state: in a salt it's usually smaller, and in an alloy it also counts how the atoms share the space.", "Our own script averages the atoms' charges, and gives any maximum of the density on a bond between two like atoms of a non-metal or metalloid to those atoms.", "The values leave out spin–orbit coupling.", "The remaining notes are on the crystal's structure and ground state.", "The gap of a halide in r²SCAN+rVV10 is typically 25 to 35% too narrow, by our tests."], "structure": {"cell": {"a": 6.656, "b": 8.673, "c": 7.002, "beta": 90.33}, "sites": [["Sr", "1a", 0, 0, 0], ["Sn", "2l", 0.5, 0.2596, 0.5], ["Ge", "1b", 0, 0.5, 0], ["Br", "2m", 0.2526, 0, 0.6421], ["Br", "2n", 0.2351, 0.5, 0.6673], ["Br", "4o", 0.2474, 0.2683, 0.1495]], "relaxed_in": "r²SCAN+rVV10", "starting_structure": "a calculated one from the Alexandria database"}, "values": {"mean_charges_e": {"Sr": 1.59, "Sn": 1.22, "Ge": 1.03, "Br": -0.63}, "charges_of_unlike_sites_e": {"Br1": -0.67, "Br2": -0.58, "Br3": -0.64}, "mean_basin_volumes_Å3": {"Sr": 19.7, "Sn": 23.5, "Ge": 17.8, "Br": 39.5}}, "ground_state": {"method": "r²SCAN+rVV10", "program": "our DFT code", "energy_above_hull_meV_per_atom": 57, "magnetic_order": "none"}, "run_times": {"this_property": ["Our DFT code, r²SCAN+rVV10 single point with Bader charges (12 atoms, 96 k-points): 22 s on 16 vCPUs (Intel Xeon)."]}}